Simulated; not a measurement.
{"material": "amorphous SiO₂/largely crystalline HfO₂ with an oxide layer of 75% P and 25% Ta", "family": "dipole layers between amorphous silica and largely crystalline hafnia", "design": {"dopant": "Ta", "codopant": "P", "share": 75}, "added_cations_1e14_per_cm2": {"P": 5.44, "Ta": 1.81}, "method": "Learned potentials made this structure. NEP89 quenched the two films, and PET-MAD relaxed them, and then, with every mass set to 25 u, melted the middle of the stack at 5000 K, held it at 3200 K for 4.5 ps, cooled it to 1400 K in 9 ps and then to 100 K, and relaxed it. r²SCAN at 500 eV (PAW, Γ point, dipole correction) then relaxed it for up to 12 steps, towards 0.12 eV/Å. Atoms tagged 0 stayed where the potentials put them, and those tagged 2 moved as one body. The undoped stacks' and crystalline oxides' values were calculated beforehand in the DFT code, with the same PAW files. A threshold shift is the vacuum step of a blank, which is the same stack with a layer of HfO₂, less this stack's. In trials with P alone, no chain of bonds joined the silica to the hafnia in 3 of 16 cells. The shift of such a cell is that of two separate faces with the oxide between them, and not of a bonded gate stack.", "check_against_measurements": "This method missed its check: for six elements, differences between mean shifts were 0.32 V off, where 0.25 was allowed and predicting no change gives 0.44. That supports a large change's direction, and not its size. The other quantities are unchecked.", "limits": "There is no silicon channel, gate metal or fixed charge, and the layer was put at the interface by hand. The potentials have no explicit long-range electrostatics. PET-MAD's energies favour large dipoles more than r²SCAN's do, so it probably exaggerates differences between layers. The slab's free faces can set its gap. The melt's height is fixed by an assumed volume for each oxide, which the added thickness mostly repeats.", "note": "This is one small glass. Its step scatters from glass to glass by 0.6 to 1.2 V, depending on the layer, so only the mean of many is a prediction. A state's shares are as the DFT code divides it among the atoms, and another division would give other shares.", "zero_of_the_shifts": "The blank only adds HfO₂ to HfO₂, which should shift nothing, yet its vacuum step lies 0.26 ± 0.05 V from that of the stack with no layer, for an unknown cause. So the zero of these shifts is unsure by about that much, and those from the blank were mostly more negative than the measured ones.", "r2SCAN": {"vacuum_step_hafnia_less_silica_eV": -1.75, "slab_gap_eV": 3.912, "highest_filled_state_shares": {"O": 0.94, "Si": 0.0, "Hf": 0.01, "Ta": 0.0, "P": 0.05}, "lowest_empty_state_shares": {"O": 0.41, "Si": 0.0, "Hf": 0.48, "Ta": 0.1, "P": 0.0}, "threshold_shift_V": 0.355, "largest_force_left_eV_per_angstrom": 0.084, "dopants": {"P": {"effective_coordination_number": 3.92, "oxygen_bond_angstrom": 1.536, "share_of_its_oxygens_on_Si": 0.17, "share_of_its_oxygens_on_Hf": 0.52}, "Ta": {"effective_coordination_number": 5.57, "oxygen_bond_angstrom": 1.968, "share_of_its_oxygens_on_Si": 0.25, "share_of_its_oxygens_on_Hf": 0.42}}, "Si_O_Si_bridges": 44, "oxygens_on_one_Si": 8, "O_O_bonds": 0}, "structure_from_the_learned_potentials": {"cell_angstrom": [10.5, 10.5, 30.0], "elements": "O O Si O Si O O O O O Si Si O O O O O O O Si O O Si O O O O O Si O O O O Si O Si O Si O O Si O O O Si O O O Si O Si Si Si Si Si O O O O O O O O O Si Si Si Si O Si O Si O O O Hf O O O O O O O Hf Hf O O O O O Hf Hf O O O O O O Hf Hf O O Hf O Hf O O Hf Hf O Hf Hf O O Hf O Hf O O Hf O O O O O O Hf O Hf O O Hf O O O Hf O Hf Hf O O Hf Hf O O Ta O O O O P O O P O O P P P O O O Ta O O O O O O P O O", "tags": "1110110010000111110001001100101010111010100110110100000000110000011111112122121211122221112122111121111112211221122212222121222211221112112221121111111111111111111111111111", "positions_angstrom": [[1.118, 5.184, 11.608], [10.291, 4.593, 9.457], [1.215, 0.68, 9.167], [2.556, 7.418, 8.606], [2.161, 4.226, 15.691], [7.813, 1.707, 13.484], [2.048, 0.667, 7.779], [3.734, 3.728, 5.846], [1.24, 9.638, 9.701], [0.396, 8.59, 7.562], [4.088, 7.032, 8.256], [5.14, 9.681, 6.727], [4.251, 5.845, 7.168], [0.656, 4.092, 15.124], [4.263, 0.526, 11.173], [7.372, 4.017, 12.349], [0.359, 7.17, 9.876], [0.01, 8.006, 12.999], [7.866, 5.01, 7.456], [4.957, 4.532, 6.53], [5.914, 10.472, 7.928], [8.351, 10.367, 8.972], [1.022, 4.642, 8.419], [4.654, 8.32, 7.466], [6.462, 10.378, 12.324], [6.228, 9.234, 10.102], [7.579, 8.41, 7.757], [7.849, 2.363, 8.196], [7.293, 3.204, 13.702], [9.134, 9.117, 5.685], [2.371, 3.323, 16.976], [1.551, 3.405, 7.507], [7.146, 4.365, 9.815], [1.189, 8.236, 8.91], [0.589, 10.382, 13.867], [10.43, 5.78, 10.624], [4.651, 8.323, 11.738], [7.139, 3.821, 8.276], [3.694, 5.803, 11.571], [9.204, 5.132, 5.314], [2.6, 4.722, 11.041], [6.347, 9.361, 5.651], [3.873, 10.435, 6.054], [2.357, 4.823, 9.408], [5.318, 9.763, 11.358], [7.524, 7.031, 5.57], [6.36, 6.261, 11.6], [10.281, 1.451, 9.045], [2.306, 0.413, 6.196], [1.979, 1.497, 10.303], [7.704, 5.474, 5.908], [7.001, 9.549, 8.752], [0.225, 5.644, 5.701], [2.143, 3.384, 5.966], [7.676, 8.526, 6.132], [5.615, 3.677, 7.747], [6.231, 4.824, 5.501], [2.024, 1.841, 5.462], [4.96, 6.751, 9.547], [8.262, 1.46, 10.904], [0.423, 7.21, 5.245], [0.58, 5.734, 7.295], [1.295, 9.807, 5.53], [1.266, 4.502, 5.136], [0.193, 8.676, 5.97], [4.899, 6.809, 11.167], [7.467, 5.142, 11.201], [8.68, 1.393, 9.297], [8.942, 5.826, 11.25], [7.893, 0.633, 12.289], [3.227, 3.254, 11.506], [3.051, 1.614, 11.485], [9.218, 6.996, 23.029], [2.442, 1.219, 12.957], [7.469, 9.749, 24.802], [5.721, 8.46, 24.423], [0.883, 3.289, 20.485], [2.223, 4.476, 22.839], [3.982, 1.051, 21.292], [3.972, 2.066, 24.861], [8.733, 4.121, 19.994], [4.674, 1.848, 16.032], [7.406, 6.465, 21.272], [9.225, 3.218, 24.427], [0.47, 0.632, 23.328], [5.726, 4.468, 22.842], [0.474, 2.066, 24.856], [3.562, 6.172, 21.242], [2.64, 9.025, 17.416], [3.265, 1.471, 18.51], [9.219, 8.461, 24.421], [9.229, 7.349, 20.66], [3.966, 9.75, 24.797], [7.47, 7.309, 24.849], [4.231, 8.727, 21.074], [9.71, 2.308, 16.637], [3.338, 3.385, 20.218], [5.252, 9.596, 17.064], [7.47, 5.877, 23.322], [9.6, 2.571, 20.999], [6.042, 0.316, 19.427], [3.028, 5.34, 18.522], [6.031, 7.999, 21.01], [7.67, 1.357, 21.123], [0.816, 9.113, 18.754], [3.968, 7.311, 24.848], [3.97, 4.506, 24.794], [2.248, 1.542, 20.397], [9.107, 7.911, 16.704], [0.466, 9.752, 24.793], [3.969, 5.879, 23.322], [3.976, 3.492, 18.232], [5.733, 3.091, 19.139], [7.474, 2.064, 24.864], [3.971, 0.632, 23.335], [0.472, 4.507, 24.79], [2.138, 5.041, 20.403], [5.724, 9.719, 22.844], [2.221, 6.999, 23.025], [5.725, 3.214, 24.429], [2.223, 1.746, 23.04], [5.016, 4.225, 16.491], [5.72, 6.993, 23.032], [7.775, 8.96, 20.849], [2.218, 9.722, 22.839], [9.223, 4.471, 22.839], [2.223, 3.218, 24.425], [5.724, 1.743, 23.047], [7.918, 10.428, 19.461], [0.384, 0.998, 21.265], [9.221, 1.747, 23.043], [7.472, 0.63, 23.336], [2.167, 10.031, 19.947], [0.42, 6.015, 21.191], [5.968, 8.022, 18.98], [2.219, 8.463, 24.418], [2.366, 5.837, 15.976], [3.573, 0.264, 16.944], [0.47, 5.881, 23.317], [7.475, 4.505, 24.797], [9.214, 9.722, 22.842], [5.697, 1.862, 20.588], [2.405, 8.231, 21.15], [0.471, 7.311, 24.844], [9.001, 10.014, 12.702], [9.514, 4.302, 16.073], [3.379, 3.678, 14.668], [9.293, 6.142, 15.9], [9.363, 9.028, 15.046], [5.73, 3.224, 14.213], [8.984, 4.82, 18.666], [2.031, 7.359, 19.329], [8.88, 6.35, 18.896], [9.592, 1.164, 17.587], [8.356, 0.279, 17.369], [2.955, 9.31, 13.712], [2.18, 0.021, 13.969], [5.701, 8.182, 17.468], [10.007, 9.218, 13.629], [8.213, 3.859, 14.826], [9.219, 8.813, 18.718], [4.539, 7.212, 17.124], [2.585, 7.003, 17.443], [7.021, 7.859, 16.764], [0.288, 8.599, 20.738], [10.376, 4.577, 18.02], [0.393, 0.349, 17.676], [8.044, 4.363, 17.551], [9.293, 1.578, 19.114], [4.718, 3.236, 15.378], [0.612, 7.636, 17.245], [2.37, 0.625, 15.376]]}, "structure_after_r2SCAN": {"cell_angstrom": [10.5, 10.5, 30.0], "elements": "O O Si O Si O O O O O Si Si O O O O O O O Si O O Si O O O O O Si O O O O Si O Si O Si O O Si O O O Si O O O Si O Si Si Si Si Si O O O O O O O O O Si Si Si Si O Si O Si O O O Hf O O O O O O O Hf Hf O O O O O Hf Hf O O O O O O Hf Hf O O Hf O Hf O O Hf Hf O Hf Hf O O Hf O Hf O O Hf O O O O O O Hf O Hf O O Hf O O O Hf O Hf Hf O O Hf Hf O O Ta O O O O P O O P O O P P P O O O Ta O O O O O O P O O", "tags": "1110110010000111110001001100101010111010100110110100000000110000011111112122121211122221112122111121111112211221122212222121222211221112112221121111111111111111111111111111", "positions_angstrom": [[1.112, 5.202, 11.585], [10.291, 4.58, 9.456], [1.233, 0.683, 9.176], [2.556, 7.418, 8.606], [2.302, 4.869, 15.603], [7.716, 1.896, 13.514], [2.048, 0.667, 7.779], [3.734, 3.728, 5.846], [1.254, 9.642, 9.702], [0.396, 8.59, 7.562], [4.088, 7.032, 8.256], [5.14, 9.681, 6.727], [4.251, 5.845, 7.168], [0.802, 4.718, 15.024], [4.353, 0.61, 11.126], [7.553, 4.092, 12.235], [0.365, 7.182, 9.864], [0.116, 8.333, 13.132], [7.866, 5.01, 7.456], [4.957, 4.532, 6.53], [5.914, 10.472, 7.928], [8.335, 10.386, 9.005], [1.022, 4.642, 8.419], [4.654, 8.32, 7.466], [6.532, 10.446, 12.322], [6.241, 9.245, 10.111], [7.579, 8.41, 7.757], [7.849, 2.363, 8.196], [7.39, 3.455, 13.659], [9.134, 9.117, 5.685], [2.553, 3.988, 16.901], [1.551, 3.405, 7.507], [7.115, 4.425, 9.784], [1.189, 8.236, 8.91], [0.728, 10.748, 13.838], [10.43, 5.797, 10.589], [4.678, 8.404, 11.78], [7.139, 3.821, 8.276], [3.647, 5.926, 11.57], [9.204, 5.132, 5.314], [2.613, 4.804, 11.008], [6.347, 9.361, 5.651], [3.873, 10.435, 6.054], [2.355, 4.882, 9.383], [5.375, 9.828, 11.367], [7.524, 7.031, 5.57], [6.34, 6.294, 11.605], [10.292, 1.443, 9.071], [2.306, 0.413, 6.196], [2.025, 1.51, 10.291], [7.704, 5.474, 5.908], [7.001, 9.549, 8.752], [0.225, 5.644, 5.701], [2.143, 3.384, 5.966], [7.676, 8.526, 6.132], [5.615, 3.677, 7.747], [6.231, 4.824, 5.501], [2.024, 1.841, 5.462], [4.958, 6.803, 9.562], [8.246, 1.572, 10.897], [0.423, 7.21, 5.245], [0.58, 5.734, 7.295], [1.295, 9.807, 5.53], [1.266, 4.502, 5.136], [0.193, 8.676, 5.97], [4.892, 6.888, 11.179], [7.479, 5.24, 11.128], [8.684, 1.413, 9.306], [8.931, 5.964, 11.155], [7.897, 0.816, 12.317], [3.322, 3.354, 11.378], [3.153, 1.718, 11.402], [9.484, 7.866, 22.948], [2.624, 1.452, 12.921], [7.735, 10.619, 24.721], [5.987, 9.33, 24.342], [1.13, 4.098, 20.411], [2.489, 5.346, 22.758], [4.217, 1.831, 21.203], [4.238, 2.936, 24.78], [8.945, 4.859, 19.877], [4.76, 2.419, 15.895], [7.669, 7.144, 21.176], [9.491, 4.088, 24.346], [0.736, 1.502, 23.247], [5.992, 5.338, 22.761], [0.74, 2.936, 24.775], [3.925, 6.977, 21.155], [2.774, 9.677, 17.339], [3.484, 2.194, 18.448], [9.485, 9.331, 24.34], [9.438, 8.05, 20.519], [4.232, 10.62, 24.716], [7.736, 8.179, 24.768], [4.499, 9.551, 21.084], [9.936, 2.923, 16.542], [3.573, 4.152, 20.148], [5.38, 10.273, 17.014], [7.736, 6.747, 23.241], [9.863, 3.362, 20.901], [6.306, 0.989, 19.374], [3.215, 6.042, 18.442], [6.181, 8.609, 20.857], [7.928, 2.105, 21.045], [1.011, 9.781, 18.673], [4.234, 8.181, 24.767], [4.236, 5.376, 24.713], [2.488, 2.314, 20.317], [9.232, 8.386, 16.723], [0.732, 10.622, 24.712], [4.235, 6.75, 23.241], [4.166, 4.196, 18.144], [5.938, 3.776, 19.026], [7.74, 2.934, 24.782], [4.237, 1.502, 23.254], [0.738, 5.377, 24.709], [2.431, 5.838, 20.387], [5.99, 10.589, 22.763], [2.487, 7.869, 22.944], [5.991, 4.085, 24.348], [2.489, 2.617, 22.959], [5.189, 4.798, 16.359], [5.986, 7.863, 22.951], [7.929, 9.599, 20.746], [2.484, 10.592, 22.758], [9.489, 5.342, 22.758], [2.489, 4.088, 24.344], [5.99, 2.613, 22.966], [8.173, 11.136, 19.46], [0.642, 1.792, 21.185], [9.487, 2.617, 22.962], [7.738, 1.5, 23.254], [2.386, 10.777, 19.841], [0.677, 6.797, 21.099], [5.988, 8.6, 18.867], [2.485, 9.333, 24.337], [2.514, 6.472, 15.889], [3.692, 0.924, 16.893], [0.736, 6.752, 23.236], [7.741, 5.375, 24.716], [9.48, 10.592, 22.761], [5.945, 2.567, 20.48], [2.661, 9.092, 21.054], [0.737, 8.181, 24.763], [9.111, 10.327, 12.744], [9.623, 4.854, 15.908], [3.502, 4.294, 14.566], [9.347, 6.69, 15.756], [9.502, 9.53, 15.111], [5.839, 3.745, 14.105], [9.152, 5.471, 18.499], [2.322, 8.098, 19.284], [9.034, 7.02, 18.692], [9.809, 1.838, 17.552], [8.554, 0.979, 17.39], [3.098, 9.666, 13.993], [2.302, 0.395, 14.039], [5.809, 8.84, 17.351], [10.133, 9.587, 13.684], [8.36, 4.182, 14.708], [9.416, 9.45, 18.674], [4.672, 7.886, 16.911], [2.74, 7.655, 17.343], [7.16, 8.536, 16.716], [0.482, 9.349, 20.651], [10.522, 5.22, 17.837], [0.602, 1.011, 17.633], [8.186, 4.948, 17.441], [9.568, 2.322, 19.055], [4.828, 3.811, 15.263], [0.774, 8.224, 17.237], [2.422, 1.186, 15.359]]}, "run_times": ["melt and quench of 2 cells with the learned potential PET-MAD, 64 runs (172 atoms): 2,113 to 5,304 s each on 4 vCPUs (AMD EPYC, Intel Xeon).", "r²SCAN relaxation, 128 runs (172 atoms): 117 to 1,075 s each on 16 vCPUs (AMD EPYC, Intel Xeon).", "HSE06 single point, 4 runs (172 atoms): 440 to 732 s each on 16 vCPUs (AMD EPYC, Intel Xeon)."]}